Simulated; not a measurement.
{"film": "amorphous In–Ga–Zn oxide (In:Ga:Zn = 1:1:4)", "defect": "one added H", "method": "Plane-wave PAW DFT in VASP 6.6.1, with the potentials In_d, Ga_d_GW, Zn, O and H, at 450 eV, in a periodic amorphous cell of about 72 metal atoms, made self-consistent at the one k-point (¼, ¼, ¼). Each run begins with a rough one in PBEsol, which in a charged cell gives a BRMIX warning, as it starts from neutral atoms. Every run is a single point at a structure that r²SCAN relaxed in our DFT code, in a cell that a learned potential had quenched. A defect's structure is a minimum from a search about one site. It needn't be the lowest there, nor its charge the stable one. The cell has one defect for about 100 O, and a uniform background cancels any charge. Its O are matched to the perfect film's by the least movement, which also names any vacant site, and a distance from the defect is from the nearest of that site and its H. r²SCAN and LAK are meta-GGAs, and HSE06 is a screened hybrid. A quadrupole coupling, as NMR sees it, is C_Q = eQV_zz/h, where V_zz is the largest principal value in size of the electric field gradient at the nucleus, with the atoms at rest and no spin. η is that tensor's asymmetry, from 0 to 1, and near 1 the sign of C_Q means little. Q is 2.85783 for ²H, −25.58 for ¹⁷O, 772 for ¹¹⁵In, 107 for ⁷¹Ga and 122 for ⁶⁷Zn, in mb (Pyykkö, Mol. Phys. 116, 1328, 2018), the last good to 8%. The cores are frozen, so their polarisation is left out. The atoms described are any H, any hydroxyl's O, the nearest metal to any H on metal and, where electrons are trapped, the nearby metal or pair of metals whose spheres gain most s electrons in r²SCAN. Beside an H, those must also match the metals that hold the electrons in our DFT code. If that leaves no O or no metal, the most changed one is added, which is that within 4 Å whose 1s level the defect moves most, up or down. In, Ga and Zn count as bonded to O within 2.65, 2.35 and 2.5 Å, and to H within 2.45, 2.2 and 2.25, and H to O within 1.3.", "film's_making": "The film is modelled by 6 cubic, periodic and stoichiometric cells of 156 atoms, with no surface and no hydrogen of their own. A learned potential cooled each from a melt, at 10 K/ps from 1,900 to 700 K, at no pressure. 2 more of this film's cells were dropped for beginning to crystallise. r²SCAN relaxed the cells to zero pressure, though a cube keeps a shear stress of about 1 GPa, and aged them: it put a vacancy (neutral, and +2) or a proton at each O, or a hydride beside each metal atom, relaxed, undid that and relaxed again, and kept any form that was over 0.04 eV lower with no O–O or metal–metal bond. A wider search can still find lower ones. A sputtered or ALD film isn't made so, and its structure may differ.", "known_errors": "Against PySCF's r²SCAN with all electrons in 11 small molecules, the gradients at In, Ga and Zn were on average 10 to 12% too small with the usual potentials, and 2 to 4% with semicore ones, which free the next s and p shells. With either they were about 4% too small at O, and 3% too large at H. In four cells of amorphous InGaZnO₄, semicore potentials raised In's by 10%, Ga's by 9% and Zn's by 4%. No value here is corrected for that. In five defects' cells with the usual potentials, a cutoff of 600 eV or four k-points moved an element's in r²SCAN by under 1% on average. No larger cell was tried, and no second code has repeated a film.", "lab_check": "Against seven measured couplings of Zn, Ga and O in crystalline oxides and hydroxides, r²SCAN's median miss was 20%, which misses our bar of 15%, LAK's 20% and HSE06's 18%. r²SCAN's were 20 to 26% too small at three Ga, 43% at the one Zn, and up to 17% too large at three O. With semicore potentials, which we tried afterwards, its median miss was 18%. We found none at In or H, or in a film.", "series": "Quadrupole couplings: added H atoms in amorphous In–Ga–Zn oxide (In:Ga:Zn = 1:1:4)", "cell": {"name": "cell 1, site 131", "atoms_with_no_defect": "In12 Ga12 Zn48 O84", "side_Å": 12.49, "film's_density_g/cm³": 5.7}, "charge": "−1", "hydrogen_is": "a hydroxyl", "atoms_within_4_Å_of_the_defect_or_described_below,_by_their_numbers_in_this_cell,_xyz_in_Å": "H 156: 0.00 0.00 0.00; O 113: 0.24 -0.92 -0.27; O 131: -1.47 1.02 -0.27; Zn 33: -2.05 -0.77 -0.42; Zn 37: 2.33 -1.24 0.34; In 10: 0.97 -0.85 -2.37; Zn 70: -0.68 2.11 -1.62; O 106: 2.50 1.03 -0.64; Zn 55: 1.98 1.74 1.06; O 72: 2.05 -0.09 1.96; O 97: 0.58 1.15 -2.84; In 0: -0.56 -2.96 1.00; Zn 24: -2.58 1.62 1.16; O 88: -2.57 -1.73 1.20; O 144: 0.57 2.59 2.05; O 118: -0.52 -1.89 2.87; O 148: 2.45 -2.06 -1.46; Ga 14: 1.05 -0.96 3.23; O 116: -0.84 -1.81 -3.00; O 126: 0.66 3.44 -0.88; Zn 64: 2.01 2.37 -1.93; O 138: 1.70 -3.21 1.10; O 87: -2.22 1.00 2.99; Zn 57: -2.29 -0.95 2.97; Zn 63: -0.44 1.79 3.44; In 6: -0.81 -3.69 -1.79", "about_this_form": ["In r²SCAN this form's highest filled level lies over the conduction edge or within 0.3 eV of it, so in a larger cell the band may take its electrons.", "Its H is bonded as at charge +1, and metals nearby trap the two further electrons. Except in Ga-rich films with no In, such forms nearly always lie over their site's form at +1 in HSE06, even with the Fermi level at the conduction edge."], "nuclei": [{"nucleus": "²H of atom 156", "is": "a hydroxyl's H", "neighbours_(and_how_many_O_each_metal_has)": "nearest O at 0.984 and 1.81 Å; its O has Zn at 2.20 Å (6 O), In at 2.22 Å (5 O), Zn at 2.30 Å (4 O), In at 2.53 Å (5 O)", "C_Q_MHz": {"r²SCAN": 0.242, "LAK": 0.24, "HSE06": 0.244}, "η": {"r²SCAN": 0.03, "LAK": 0.03, "HSE06": 0.03}}, {"nucleus": "¹⁷O of atom 113", "is": "a hydroxyl's O", "neighbours_(and_how_many_O_each_metal_has)": "Zn at 2.20 Å (6 O), In at 2.22 Å (5 O), Zn at 2.30 Å (4 O), In at 2.53 Å (5 O); H at 0.984 Å", "from_the_defect_Å": 0.98, "in_the_perfect_film": "Zn at 1.99 Å (4 O), In at 2.10 Å (5 O), In at 2.18 Å (5 O), In at 2.41 Å (6 O)", "moved_from_there_Å": 1.21, "in_the_perfect_film_in_r²SCAN": {"C_Q_MHz": -2.28, "η": 0.87}, "C_Q_MHz": {"r²SCAN": -4.58, "LAK": -4.94, "HSE06": -4.59}, "η": {"r²SCAN": 0.41, "LAK": 0.35, "HSE06": 0.42}}, {"nucleus": "¹¹⁵In of atom 6", "is": "a metal with a share of the trapped electrons", "neighbours": "O at 2.14, 2.17, 2.22 and 2.24 Å; nearest metal In at 2.90 Å", "from_the_defect_Å": 4.18, "in_the_perfect_film": "O at 2.06, 2.09, 2.18, 2.18 and 2.18 Å; nearest metal Zn at 3.04 Å", "moved_from_there_Å": 0.24, "s_electrons_gained_in_r²SCAN": 0.11, "in_the_perfect_film_in_r²SCAN": {"C_Q_MHz": 88, "η": 0.73}, "C_Q_MHz": {"r²SCAN": 196, "LAK": 204, "HSE06": 212}, "η": {"r²SCAN": 0.41, "LAK": 0.54, "HSE06": 0.48}}, {"nucleus": "¹¹⁵In of atom 0", "is": "a metal with a share of the trapped electrons", "neighbours": "O at 2.15, 2.17, 2.27, 2.36 and 2.53 Å; nearest metal In at 2.90 Å", "from_the_defect_Å": 3.18, "in_the_perfect_film": "O at 2.06, 2.08, 2.10, 2.22 and 2.38 Å; nearest metal Zn at 3.07 Å", "moved_from_there_Å": 0.3, "s_electrons_gained_in_r²SCAN": 0.09, "in_the_perfect_film_in_r²SCAN": {"C_Q_MHz": 156, "η": 0.27}, "C_Q_MHz": {"r²SCAN": -203, "LAK": -220, "HSE06": -220}, "η": {"r²SCAN": 0.72, "LAK": 0.66, "HSE06": 0.71}}], "other_atoms_within_4_Å": {"columns": "the atom (and its neighbours), its distance from the defect in Å, C_Q in MHz in the perfect film in r²SCAN, the same here in r²SCAN, LAK and HSE06, and η here in r²SCAN", "rows": ["O 131 (Zn3, was Zn4) 1.81 -2.51 3.73 3.44 3.92 0.72", "Zn 33 (4 O) 2.23 14.8 34.2 34.8 34.6 0.54", "Zn 37 (6 O, was 4 O) 2.66 30.3 23.6 24.0 23.7 0.94", "In 10 (5 O, was 6 O) 2.69 -230 151 149 159 0.94", "Zn 70 (4 O) 2.74 11.5 14.5 14.8 14.8 0.68", "O 106 (Zn4, was InZn3) 2.78 -2.68 -2.11 -2.15 -2.11 0.71", "Zn 55 (4 O) 2.84 19.6 -33.3 -33.7 -34.7 0.82", "O 72 (GaZn3) 2.84 -1.94 -3.26 -3.12 -3.38 0.20", "O 97 (InZn3) 3.12 3.72 3.34 3.17 3.46 0.59", "Zn 24 (4 O) 3.26 2.8 -10.7 -10.9 -11.2 0.60", "O 88 (InZn3) 3.32 2.51 2.93 2.86 2.95 0.51", "O 144 (InZn3) 3.35 2.79 -1.96 -1.89 -1.95 0.47", "O 118 (InGaZn2) 3.47 2.23 2.29 2.22 2.36 0.47", "O 148 (In2Zn2) 3.52 2.89 -3.02 -2.82 -3.25 0.73", "Ga 14 (4 O) 3.53 -14.6 15.0 15.0 15.5 0.80", "O 116 (In3Zn) 3.60 -2.07 -1.89 -1.86 -1.86 0.17", "O 126 (InZn3) 3.61 3.49 3.26 3.10 3.36 0.47", "Zn 64 (4 O) 3.66 -23.8 -25.2 -25.4 -26.1 0.69", "O 138 (InZn3) 3.79 1.91 1.78 -1.71 1.83 0.92", "O 87 (Zn4) 3.86 -1.72 -1.57 -1.49 -1.60 0.16", "Zn 57 (4 O) 3.87 23.1 21.5 22.0 22.1 0.80", "Zn 63 (4 O) 3.90 -13.9 -13.3 -13.6 -13.8 0.77"]}, "run_times": ["r²SCAN ground state, with core levels and field gradients, in VASP, 2 runs (156 to 157 atoms): 629 to 739 s each on 16 vCPUs (AMD EPYC).", "LAK ground state, with core levels and field gradients, in VASP (157 atoms): 567 s on 16 vCPUs (Intel Xeon).", "HSE06 ground state, with core levels and field gradients, in VASP (157 atoms): 3,546 s on 16 vCPUs (AMD EPYC)."]}